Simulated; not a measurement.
{"material": "amorphous Ca₀.₇Hf₀.₃O₁.₃ on GaN", "family": "amorphous insulators on GaN and silicon carbide", "design": {"channel": "GaN", "host": "Ca", "guest": "Hf", "share": 0.3, "nitrogen": 0}, "what": "one cell of amorphous Ca₀.₇Hf₀.₃O₁.₃", "formula": "Ca33Hf14O61", "method": "Quenched from the melt with the learned potential PET-MAD, which also gave the vibrations, and relaxed with its cell in r²SCAN (our DFT code). The gap with vibrations is from one snapshot, so its difference from the gap at rest is noisy. A gap is at Γ. It passes over one filled level for every 20 anions, and up to as many empty ones that are spread over fewer than ten atoms. The optical permittivity is from r²SCAN in VASP.", "check_against_measurements": {"summary": "Barriers for holes were compared with 18 photoemission values from three groups, mostly of simple oxides on GaN. A change of insulator within one group's values was 0.63 eV off, against 1.03 eV for predicting no change, but among the metal oxides alone it was hardly better than predicting no change. Barriers for electrons failed the same check (1.6 eV off, no better than no change), and oxynitrides, the interface's own dipole and the other properties are unchecked.", "properties": {"barrier for holes": {"bar": "missed, with an error in a change of 0.63 eV, where 0.5 was allowed and predicting no change gives 1.03", "least_change_taken_as_resolved": "0.65 eV"}}, "failed": {"barrier for electrons": "an error in a change of 1.63 eV, against a bar of 0.50 and 1.60 for predicting no change"}}, "known_limit": "Against 12 measured cases on GaN and SiC, ten of this method's conduction edges were within about 0.8 eV, as often high as low. MgO's was about 3 eV too low, and that of an oxide of Al and Ti 1.5 eV too high. So a change in the barrier for electrons between insulators was no better than predicting none.", "caveats": ["By our own rule, a cell is partly crystallised if its cations' strongest Bragg peak is over half a perfect crystal's. Glassy ones have 0.15 to 0.4 of it, and some lie between.", "The hybrid's gaps of these glasses can miss those of real films by about 2 eV either way. Silica's is 9.9 eV against a measured 8.9 (Afanas'ev and Stesmans, 2000), and MgO's barriers on GaN are 2.3 eV for holes and 0.1 for electrons, against a measured 1.2 and 2.8 (Supardan and colleagues, 2019)."], "quench_ps": 14.1, "partly_crystallised": false, "density_g_cm3": 4.711, "optical_permittivity_zz": 3.295, "gap_ev": {"r2scan": 3.328, "hse06": 4.252, "dielectric_dependent_pbe0": 5.433, "dielectric_dependent_pbe0_with_vibrations": 5.341}, "cations": {"Ca": {"anions_around": 5.545, "median_bond_angstrom": 2.366}, "Hf": {"anions_around": 5.643, "median_bond_angstrom": 2.066}}, "largest_force_left_ev_angstrom": 0.037, "structure_from_learned_potential": {"lattice_angstrom": [[11.904, 0.0, 0.0], [0.0, 11.904, 0.0], [0.0, 0.0, 11.904]], "sites_fractional": [["Ca", 0.1256, 0.2083, 0.6877], ["O", 0.3293, 0.4948, 0.8772], ["O", 0.9898, 0.5055, 0.2565], ["Ca", 0.3735, 0.2797, 0.5345], ["Hf", 0.3153, 0.2647, 0.1958], ["O", 0.7339, 0.4689, 0.5475], ["O", 0.0374, 0.447, 0.0238], ["Hf", 0.5366, 0.1605, 0.9998], ["O", 0.8977, 0.9329, 0.8866], ["O", 0.4672, 0.1082, 0.5912], ["O", 0.3712, 0.6904, 0.4118], ["O", 0.2114, 0.8091, 0.5851], ["O", 0.6785, 0.4254, 0.261], ["O", 0.1536, 0.0113, 0.726], ["Ca", 0.7833, 0.0301, 0.0181], ["Ca", 0.9267, 0.6001, 0.0803], ["Hf", 0.0666, 0.6866, 0.6121], ["O", 0.4092, 0.0601, 0.989], ["Ca", 0.3507, 0.6886, 0.6237], ["Ca", 0.8197, 0.508, 0.3549], ["O", 0.7489, 0.1962, 0.6565], ["Ca", 0.5961, 0.2609, 0.2539], ["Ca", 0.5605, 0.7496, 0.43], ["Hf", 0.5743, 0.0389, 0.4887], ["Hf", 0.7222, 0.294, 0.5322], ["Hf", 0.1375, 0.4666, 0.162], ["O", 0.8722, 0.3156, 0.4626], ["Ca", 0.8629, 0.1016, 0.4239], ["O", 0.3944, 0.844, 0.7466], ["O", 0.5492, 0.6587, 0.6219], ["O", 0.175, 0.6223, 0.1058], ["O", 0.0104, 0.1085, 0.3254], ["Ca", 0.1766, 0.1546, 0.3863], ["Ca", 0.3273, 0.9947, 0.6584], ["O", 0.4686, 0.2775, 0.1173], ["Ca", 0.8046, 0.0147, 0.7322], ["O", 0.3879, 0.4865, 0.5532], ["O", 0.5946, 0.7429, 0.2476], ["O", 0.7262, 0.8597, 0.1126], ["Ca", 0.3253, 0.7107, 0.1987], ["Ca", 0.0749, 0.6662, 0.3376], ["O", 0.2124, 0.5253, 0.3204], ["Ca", 0.1012, 0.8013, 0.0802], ["Ca", 0.0607, 0.036, 0.9211], ["Ca", 0.5759, 0.1917, 0.7405], ["Hf", 0.7883, 0.7823, 0.2598], ["O", 0.2063, 0.0151, 0.4995], ["Ca", 0.909, 0.4711, 0.6362], ["O", 0.6472, 0.0934, 0.8853], ["O", 0.7653, 0.6941, 0.4043], ["Ca", 0.1542, 0.5581, 0.9037], ["Ca", 0.8269, 0.8288, 0.5312], ["Ca", 0.1921, 0.818, 0.8046], ["O", 0.6291, 0.1083, 0.133], ["Ca", 0.0237, 0.9233, 0.2961], ["O", 0.6561, 0.9376, 0.5809], ["O", 0.2334, 0.1711, 0.0725], ["O", 0.3049, 0.2883, 0.7142], ["O", 0.3892, 0.8796, 0.1362], ["O", 0.6612, 0.1736, 0.4218], ["O", 0.9311, 0.6405, 0.7003], ["O", 0.8126, 0.675, 0.9363], ["O", 0.2715, 0.3918, 0.0868], ["O", 0.5856, 0.7994, 0.9164], ["O", 0.4296, 0.5449, 0.2139], ["O", 0.9212, 0.1558, 0.0102], ["O", 0.7636, 0.627, 0.1703], ["O", 0.1024, 0.9905, 0.1287], ["O", 0.151, 0.3067, 0.2515], ["O", 0.4983, 0.2884, 0.8874], ["Ca", 0.2764, 0.2686, 0.9141], ["O", 0.5524, 0.552, 0.3969], ["Hf", 0.0813, 0.9397, 0.5888], ["Hf", 0.5698, 0.5123, 0.5527], ["Hf", 0.3687, 0.5162, 0.3722], ["O", 0.1136, 0.2027, 0.8691], ["O", 0.0483, 0.7208, 0.9179], ["Hf", 0.9056, 0.7713, 0.8249], ["Hf", 0.6798, 0.7203, 0.021], ["O", 0.2278, 0.9058, 0.9672], ["O", 0.7824, 0.8242, 0.7204], ["O", 0.9488, 0.7619, 0.2087], ["O", 0.3901, 0.3386, 0.344], ["O", 0.0329, 0.3799, 0.7323], ["O", 0.4955, 0.9339, 0.3911], ["O", 0.5797, 0.5848, 0.0505], ["Ca", 0.5962, 0.8098, 0.7301], ["Ca", 0.1892, 0.4413, 0.6441], ["O", 0.1886, 0.624, 0.7124], ["O", 0.0157, 0.8, 0.4819], ["Hf", 0.2722, 0.0087, 0.1082], ["O", 0.8145, 0.9243, 0.3501], ["Ca", 0.9742, 0.3087, 0.9058], ["O", 0.5615, 0.3454, 0.6076], ["Ca", 0.556, 0.9321, 0.1998], ["Ca", 0.0578, 0.3852, 0.4033], ["Ca", 0.2973, 0.8746, 0.4035], ["Ca", 0.4192, 0.8776, 0.936], ["O", 0.3157, 0.0991, 0.2587], ["O", 0.0283, 0.8287, 0.7107], ["O", 0.0484, 0.5458, 0.5162], ["O", 0.9301, 0.0139, 0.5786], ["Ca", 0.4319, 0.4124, 0.7596], ["Hf", 0.6015, 0.5698, 0.2194], ["O", 0.1833, 0.8137, 0.2728], ["Ca", 0.4357, 0.4593, 0.0274], ["Ca", 0.0434, 0.1731, 0.1493], ["O", 0.179, 0.2942, 0.5142]]}, "structure_after_r2scan": {"lattice_angstrom": [[11.984, -0.08, 0.187], [-0.08, 11.76, -0.061], [0.187, -0.061, 12.003]], "sites_fractional": [["Ca", 0.1257, 0.2065, 0.6909], ["O", 0.3247, 0.487, 0.8807], ["O", 0.9922, 0.5045, 0.2593], ["Ca", 0.3716, 0.2767, 0.5336], ["Hf", 0.3171, 0.267, 0.1941], ["O", 0.7297, 0.4695, 0.5441], ["O", 0.0416, 0.4462, 0.0263], ["Hf", 0.5394, 0.1631, 0.9963], ["O", 0.8995, 0.9372, 0.8878], ["O", 0.4708, 0.1007, 0.5913], ["O", 0.3714, 0.6931, 0.4159], ["O", 0.2139, 0.8127, 0.5873], ["O", 0.6782, 0.4235, 0.2625], ["O", 0.154, 0.0113, 0.7297], ["Ca", 0.7836, 0.0335, 0.02], ["Ca", 0.9281, 0.6027, 0.0769], ["Hf", 0.0663, 0.6853, 0.6147], ["O", 0.4183, 0.0541, 0.991], ["Ca", 0.3498, 0.6891, 0.622], ["Ca", 0.8188, 0.5072, 0.3532], ["O", 0.7379, 0.1824, 0.6405], ["Ca", 0.595, 0.2574, 0.2511], ["Ca", 0.5621, 0.7551, 0.4323], ["Hf", 0.5769, 0.0328, 0.4852], ["Hf", 0.7162, 0.2919, 0.5258], ["Hf", 0.1388, 0.4686, 0.1627], ["O", 0.8703, 0.3162, 0.4634], ["Ca", 0.8684, 0.1039, 0.4324], ["O", 0.394, 0.8411, 0.7485], ["O", 0.5462, 0.6539, 0.6262], ["O", 0.1771, 0.6246, 0.1006], ["O", 0.0138, 0.1128, 0.3294], ["Ca", 0.1793, 0.1561, 0.3868], ["Ca", 0.3269, 0.9902, 0.658], ["O", 0.4721, 0.2805, 0.1153], ["Ca", 0.8112, 0.0221, 0.7415], ["O", 0.3857, 0.4846, 0.5513], ["O", 0.5986, 0.7454, 0.2495], ["O", 0.7294, 0.8626, 0.1131], ["Ca", 0.3206, 0.7057, 0.2014], ["Ca", 0.0716, 0.6674, 0.3415], ["O", 0.2165, 0.5347, 0.3147], ["Ca", 0.1031, 0.8016, 0.0807], ["Ca", 0.0639, 0.038, 0.9259], ["Ca", 0.5715, 0.1885, 0.7372], ["Hf", 0.7893, 0.7857, 0.2585], ["O", 0.2079, 0.02, 0.5031], ["Ca", 0.9047, 0.4671, 0.6346], ["O", 0.6541, 0.1004, 0.8806], ["O", 0.7667, 0.6945, 0.4008], ["Ca", 0.1548, 0.5606, 0.9061], ["Ca", 0.8266, 0.8266, 0.5316], ["Ca", 0.1904, 0.8198, 0.8046], ["O", 0.6276, 0.1086, 0.1265], ["Ca", 0.0241, 0.9252, 0.2971], ["O", 0.6414, 0.9064, 0.559], ["O", 0.2394, 0.1718, 0.0689], ["O", 0.3026, 0.2882, 0.7122], ["O", 0.3853, 0.875, 0.1341], ["O", 0.6605, 0.1715, 0.4149], ["O", 0.9262, 0.6408, 0.6992], ["O", 0.8113, 0.6741, 0.9355], ["O", 0.2759, 0.3955, 0.0906], ["O", 0.587, 0.7977, 0.919], ["O", 0.4331, 0.5449, 0.2156], ["O", 0.9236, 0.1582, 0.0178], ["O", 0.7652, 0.6275, 0.1686], ["O", 0.1038, 0.9919, 0.1304], ["O", 0.153, 0.3082, 0.252], ["O", 0.4962, 0.2899, 0.8842], ["Ca", 0.2732, 0.2793, 0.9146], ["O", 0.5507, 0.5545, 0.3963], ["Hf", 0.0833, 0.9406, 0.592], ["Hf", 0.5666, 0.5107, 0.549], ["Hf", 0.3686, 0.5177, 0.3724], ["O", 0.1134, 0.2074, 0.8719], ["O", 0.0417, 0.7215, 0.9211], ["Hf", 0.9037, 0.774, 0.8251], ["Hf", 0.6804, 0.7212, 0.0226], ["O", 0.2285, 0.9057, 0.9661], ["O", 0.7829, 0.8334, 0.7228], ["O", 0.9501, 0.7628, 0.2083], ["O", 0.3868, 0.3369, 0.3438], ["O", 0.0248, 0.3764, 0.7319], ["O", 0.4923, 0.9415, 0.3834], ["O", 0.584, 0.5821, 0.0526], ["Ca", 0.597, 0.806, 0.731], ["Ca", 0.1853, 0.4401, 0.6438], ["O", 0.1861, 0.6244, 0.7139], ["O", 0.0183, 0.7992, 0.488], ["Hf", 0.2737, 0.0089, 0.1065], ["O", 0.8216, 0.9261, 0.3524], ["Ca", 0.9731, 0.3104, 0.9107], ["O", 0.558, 0.3417, 0.6049], ["Ca", 0.5514, 0.9321, 0.1939], ["Ca", 0.0555, 0.3818, 0.4046], ["Ca", 0.2969, 0.8761, 0.4028], ["Ca", 0.418, 0.8704, 0.9365], ["O", 0.3136, 0.0993, 0.2545], ["O", 0.0297, 0.8285, 0.7143], ["O", 0.0499, 0.5432, 0.5188], ["O", 0.9347, 0.0165, 0.5838], ["Ca", 0.4298, 0.4138, 0.757], ["Hf", 0.6039, 0.5695, 0.2213], ["O", 0.1815, 0.8142, 0.2763], ["Ca", 0.4404, 0.4594, 0.0255], ["Ca", 0.0453, 0.1747, 0.1528], ["O", 0.1766, 0.295, 0.5153]]}, "run_times": ["r²SCAN and HSE06 on the channel's crystal in our DFT code (4 atoms): 11 s on 16 vCPUs (Intel Xeon).", "melt, quench and vibrations of the glass with PET-MAD, 6 runs (108 atoms): 1,125 to 1,952 s each on 4 vCPUs (AMD EPYC, Intel Xeon).", "r²SCAN relaxation of the glass in our DFT code, 6 runs (108 atoms): 258 to 905 s each on 16 vCPUs (Intel Xeon).", "levels of the glass in our DFT code, once with HSE06 and twice with dielectric-dependent PBE0, 6 runs (108 atoms): 561 to 1,091 s each on 16 vCPUs (Intel Xeon).", "melt and quench of the insulator on the channel with PET-MAD, 10 runs (292 atoms): 621 to 1,936 s each on 16 vCPUs (AMD EPYC, Intel Xeon).", "r²SCAN relaxation of the stack in our DFT code, 10 runs (382 atoms): 521 to 1,952 s each on 16 vCPUs (Intel Xeon)."]}